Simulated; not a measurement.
{"material": "amorphous Hf₀.₇Sm₀.₃O₁.₈₅ on 4H-SiC", "family": "amorphous insulators on GaN and silicon carbide", "design": {"channel": "4H-SiC", "host": "Hf", "guest": "Sm", "share": 0.3, "nitrogen": 0}, "what": "one periodic stack of amorphous Hf₀.₇Sm₀.₃O₁.₈₅ and 4H-SiC(0001), with two interfaces", "formula": "Hf23Sm10C120H24O73Si120", "method": "Quenched from the melt with the learned potential PET-MAD, and partly relaxed in r²SCAN (our DFT code) with the channel's inner planes held. The barriers use this stack's line-up, HSE06 edges for the channel, and dielectric-dependent PBE0 edges for the vibrating glass. The channel is two mirrored halves, whose backs are capped with hydrogen and face each other across a gap.", "check_against_measurements": {"summary": "Barriers for holes were compared with 18 photoemission values from three groups, mostly of simple oxides on GaN. A change of insulator within one group's values was 0.63 eV off, against 1.03 eV for predicting no change, but among the metal oxides alone it was hardly better than predicting no change. Barriers for electrons failed the same check (1.6 eV off, no better than no change), and oxynitrides, the interface's own dipole and the other properties are unchecked.", "properties": {"barrier for holes": {"bar": "missed, with an error in a change of 0.63 eV, where 0.5 was allowed and predicting no change gives 1.03", "least_change_taken_as_resolved": "0.65 eV"}}, "failed": {"barrier for electrons": "an error in a change of 1.63 eV, against a bar of 0.50 and 1.60 for predicting no change"}}, "known_limit": "Against 12 measured cases on GaN and SiC, ten of this method's conduction edges were within about 0.8 eV, as often high as low. MgO's was about 3 eV too low, and that of an oxide of Al and Ti 1.5 eV too high. So a change in the barrier for electrons between insulators was no better than predicting none. Where our DFT code holds a lanthanide's 4f shell in the core, it uses pslibrary's PAW files with an added f projector. That projector was set by agreement with VASP, so a repeat in VASP isn't wholly independent.", "caveats": ["The learned potential treated Sm as Y. DFT has Sm with its 4f shell in the core, so the edges leave out any 4f levels.", "By our own rule, a cell is partly crystallised if its cations' strongest Bragg peak is over half a perfect crystal's. Glassy ones have 0.15 to 0.4 of it, and some lie between.", "The hybrid's gaps of these glasses can miss those of real films by about 2 eV either way. Silica's is 9.9 eV against a measured 8.9 (Afanas'ev and Stesmans, 2000), and MgO's barriers on GaN are 2.3 eV for holes and 0.1 for electrons, against a measured 1.2 and 2.8 (Supardan and colleagues, 2019)."], "against_photoemission": "This very pair wasn't compared. In the check's HfO₂ on 4H-SiC, the insulator's conduction edge over the channel's valence edge is 0.23 eV above one group's measured value, and the barrier for holes is 0.57 eV above one group's measured value. This design may miss by another amount.", "quench_ps": 13.8, "partly_crystallised": false, "strongest_bragg_peak_of_the_cations": 0.316, "barriers_ev": {"electrons": 0.062, "holes": 2.836}, "r2scan_gap_at_one_k_point_ev": 2.473, "largest_force_left_ev_angstrom": 0.059, "structure_from_learned_potential": {"lattice_angstrom": [[9.228, 5.328, 0.0], [-9.228, 5.328, 0.0], [0.0, 0.0, 43.878]], "sites_fractional": [["Si", 0.9981, 0.5029, 0.6233], ["Si", 0.1698, 0.8344, 0.6243], ["Si", 0.0007, 0.9943, 0.6261], ["Si", 0.1681, 0.3352, 0.6252], ["Si", 0.3358, 0.6731, 0.6248], ["Si", 0.3349, 0.1663, 0.6232], ["Si", 0.5029, 0.5011, 0.6256], ["Si", 0.6668, 0.8317, 0.6276], ["Si", 0.5106, 0.0048, 0.6243], ["Si", 0.6728, 0.335, 0.6235], ["Si", 0.8332, 0.6654, 0.6256], ["Si", 0.8383, 0.1682, 0.6242], ["C", 0.1681, 0.6685, 0.6096], ["C", 0.3384, 0.0013, 0.6106], ["C", 0.1664, 0.1658, 0.6113], ["C", 0.3356, 0.5023, 0.6115], ["C", 0.5048, 0.8356, 0.6107], ["C", 0.5026, 0.3335, 0.6105], ["C", 0.6675, 0.6678, 0.6114], ["C", 0.8349, 0.9977, 0.612], ["C", 0.6729, 0.1699, 0.6094], ["C", 0.8325, 0.5015, 0.6092], ["C", 0.0015, 0.8318, 0.6104], ["C", 0.0031, 0.3355, 0.6102], ["Si", 0.1669, 0.6671, 0.5671], ["Si", 0.3342, 1.0, 0.5673], ["Si", 0.1661, 0.1663, 0.5676], ["Si", 0.3337, 0.5005, 0.5678], ["Si", 0.5012, 0.8335, 0.5676], ["Si", 0.5006, 0.3336, 0.5672], ["Si", 0.6666, 0.6672, 0.568], ["Si", 0.8332, 0.9988, 0.5681], ["Si", 0.6678, 0.1673, 0.5668], ["Si", 0.833, 0.5004, 0.5668], ["Si", 0.9999, 0.8329, 0.5675], ["Si", 0.0007, 0.3337, 0.5672], ["C", 0.1667, 0.5, 0.553], ["C", 0.3333, 0.8333, 0.553], ["C", 0.1667, 1.0, 0.553], ["C", 0.3333, 0.3333, 0.553], ["C", 0.5, 0.6667, 0.553], ["C", 0.5, 0.1667, 0.553], ["C", 0.6667, 0.5, 0.553], ["C", 0.8333, 0.8333, 0.553], ["C", 0.6667, 1.0, 0.553], ["C", 0.8333, 0.3333, 0.553], ["C", 0.0, 0.6667, 0.553], ["C", 0.0, 0.1667, 0.553], ["Si", 0.1667, 0.5, 0.5098], ["Si", 0.3333, 0.8333, 0.5098], ["Si", 0.1667, 1.0, 0.5098], ["Si", 0.3333, 0.3333, 0.5098], ["Si", 0.5, 0.6667, 0.5098], ["Si", 0.5, 0.1667, 0.5098], ["Si", 0.6667, 0.5, 0.5098], ["Si", 0.8333, 0.8333, 0.5098], ["Si", 0.6667, 1.0, 0.5098], ["Si", 0.8333, 0.3333, 0.5098], ["Si", 0.0, 0.6667, 0.5098], ["Si", 0.0, 0.1667, 0.5098], ["C", 0.1667, 0.6667, 0.4954], ["C", 0.3333, 0.0, 0.4954], ["C", 0.1667, 0.1667, 0.4954], ["C", 0.3333, 0.5, 0.4954], ["C", 0.5, 0.8333, 0.4954], ["C", 0.5, 0.3333, 0.4954], ["C", 0.6667, 0.6667, 0.4954], ["C", 0.8333, 0.0, 0.4954], ["C", 0.6667, 0.1667, 0.4954], ["C", 0.8333, 0.5, 0.4954], ["C", 0.0, 0.8333, 0.4954], ["C", 0.0, 0.3333, 0.4954], ["Si", 0.1667, 0.6667, 0.4524], ["Si", 0.3333, 0.0, 0.4524], ["Si", 0.1667, 0.1667, 0.4524], ["Si", 0.3333, 0.5, 0.4524], ["Si", 0.5, 0.8333, 0.4524], ["Si", 0.5, 0.3333, 0.4524], ["Si", 0.6667, 0.6667, 0.4524], ["Si", 0.8333, 0.0, 0.4524], ["Si", 0.6667, 0.1667, 0.4524], ["Si", 0.8333, 0.5, 0.4524], ["Si", 0.0, 0.8333, 0.4524], ["Si", 0.0, 0.3333, 0.4524], ["C", 1.0, 0.5, 0.4382], ["C", 0.1667, 0.8333, 0.4382], ["C", 0.0, 0.0, 0.4382], ["C", 0.1667, 0.3333, 0.4382], ["C", 0.3333, 0.6667, 0.4382], ["C", 0.3333, 0.1667, 0.4382], ["C", 0.5, 0.5, 0.4382], ["C", 0.6667, 0.8333, 0.4382], ["C", 0.5, 1.0, 0.4382], ["C", 0.6667, 0.3333, 0.4382], ["C", 0.8333, 0.6667, 0.4382], ["C", 0.8333, 0.1667, 0.4382], ["Si", 1.0, 0.5, 0.395], ["Si", 0.1667, 0.8333, 0.395], ["Si", 0.0, 0.0, 0.395], ["Si", 0.1667, 0.3333, 0.395], ["Si", 0.3333, 0.6667, 0.395], ["Si", 0.3333, 0.1667, 0.395], ["Si", 0.5, 0.5, 0.395], ["Si", 0.6667, 0.8333, 0.395], ["Si", 0.5, 1.0, 0.395], ["Si", 0.6667, 0.3333, 0.395], ["Si", 0.8333, 0.6667, 0.395], ["Si", 0.8333, 0.1667, 0.395], ["C", 0.1667, 0.6667, 0.3807], ["C", 0.3333, 0.0, 0.3807], ["C", 0.1667, 0.1667, 0.3807], ["C", 0.3333, 0.5, 0.3807], ["C", 0.5, 0.8333, 0.3807], ["C", 0.5, 0.3333, 0.3807], ["C", 0.6667, 0.6667, 0.3807], ["C", 0.8333, 0.0, 0.3807], ["C", 0.6667, 0.1667, 0.3807], ["C", 0.8333, 0.5, 0.3807], ["C", 0.0, 0.8333, 0.3807], ["C", 0.0, 0.3333, 0.3807], ["H", 0.1667, 0.6667, 0.3563], ["H", 0.3333, 0.0, 0.3563], ["H", 0.1667, 0.1667, 0.3563], ["H", 0.3333, 0.5, 0.3563], ["H", 0.5, 0.8333, 0.3563], ["H", 0.5, 0.3333, 0.3563], ["H", 0.6667, 0.6667, 0.3563], ["H", 0.8333, 0.0, 0.3563], ["H", 0.6667, 0.1667, 0.3563], ["H", 0.8333, 0.5, 0.3563], ["H", 0.0, 0.8333, 0.3563], ["H", 0.0, 0.3333, 0.3563], ["Si", 0.9982, 0.5058, 0.001], ["Si", 0.1625, 0.8378, 0.0012], ["Si", 0.0035, 0.0076, 0.0009], ["Si", 0.1685, 0.3436, 0.9992], ["Si", 0.3354, 0.6752, 0.0009], ["Si", 0.3343, 0.1699, 0.9991], ["Si", 0.4987, 0.5017, 0.9993], ["Si", 0.6698, 0.8399, 0.9993], ["Si", 0.5006, 0.0056, 0.0012], ["Si", 0.6638, 0.3375, 0.9974], ["Si", 0.8294, 0.6702, 0.0006], ["Si", 0.8352, 0.171, 0.9992], ["C", 0.1661, 0.6715, 0.0144], ["C", 0.3314, 0.0035, 0.0147], ["C", 0.1701, 0.1755, 0.0135], ["C", 0.3344, 0.5056, 0.0142], ["C", 0.503, 0.839, 0.0146], ["C", 0.4993, 0.3359, 0.0136], ["C", 0.6627, 0.6694, 0.014], ["C", 0.8355, 0.0059, 0.0143], ["C", 0.6698, 0.1738, 0.0134], ["C", 0.8302, 0.5022, 0.0141], ["C", 0.9971, 0.8378, 0.0153], ["C", 0.0004, 0.3382, 0.0139], ["Si", 0.1666, 0.6675, 0.0575], ["Si", 0.3329, 0.0008, 0.0575], ["Si", 0.1677, 0.1686, 0.057], ["Si", 0.3337, 0.5006, 0.0572], ["Si", 0.5008, 0.8341, 0.0574], ["Si", 0.5001, 0.3337, 0.0569], ["Si", 0.6655, 0.667, 0.0571], ["Si", 0.8335, 0.0009, 0.0573], ["Si", 0.6678, 0.1686, 0.0568], ["Si", 0.8322, 0.4997, 0.0571], ["Si", 0.9993, 0.8341, 0.0577], ["Si", 1.0, 0.3338, 0.0572], ["C", 0.1667, 0.5, 0.0716], ["C", 0.3333, 0.8333, 0.0716], ["C", 0.1667, 1.0, 0.0716], ["C", 0.3333, 0.3333, 0.0716], ["C", 0.5, 0.6667, 0.0716], ["C", 0.5, 0.1667, 0.0716], ["C", 0.6667, 0.5, 0.0716], ["C", 0.8333, 0.8333, 0.0716], ["C", 0.6667, 1.0, 0.0716], ["C", 0.8333, 0.3333, 0.0716], ["C", 0.0, 0.6667, 0.0716], ["C", 0.0, 0.1667, 0.0716], ["Si", 0.1667, 0.5, 0.1148], ["Si", 0.3333, 0.8333, 0.1148], ["Si", 0.1667, 1.0, 0.1148], ["Si", 0.3333, 0.3333, 0.1148], ["Si", 0.5, 0.6667, 0.1148], ["Si", 0.5, 0.1667, 0.1148], ["Si", 0.6667, 0.5, 0.1148], ["Si", 0.8333, 0.8333, 0.1148], ["Si", 0.6667, 1.0, 0.1148], ["Si", 0.8333, 0.3333, 0.1148], ["Si", 0.0, 0.6667, 0.1148], ["Si", 0.0, 0.1667, 0.1148], ["C", 0.1667, 0.6667, 0.1291], ["C", 0.3333, 0.0, 0.1291], ["C", 0.1667, 0.1667, 0.1291], ["C", 0.3333, 0.5, 0.1291], ["C", 0.5, 0.8333, 0.1291], ["C", 0.5, 0.3333, 0.1291], ["C", 0.6667, 0.6667, 0.1291], ["C", 0.8333, 0.0, 0.1291], ["C", 0.6667, 0.1667, 0.1291], ["C", 0.8333, 0.5, 0.1291], ["C", 0.0, 0.8333, 0.1291], ["C", 0.0, 0.3333, 0.1291], ["Si", 0.1667, 0.6667, 0.1722], ["Si", 0.3333, 0.0, 0.1722], ["Si", 0.1667, 0.1667, 0.1722], ["Si", 0.3333, 0.5, 0.1722], ["Si", 0.5, 0.8333, 0.1722], ["Si", 0.5, 0.3333, 0.1722], ["Si", 0.6667, 0.6667, 0.1722], ["Si", 0.8333, 0.0, 0.1722], ["Si", 0.6667, 0.1667, 0.1722], ["Si", 0.8333, 0.5, 0.1722], ["Si", 0.0, 0.8333, 0.1722], ["Si", 0.0, 0.3333, 0.1722], ["C", 1.0, 0.5, 0.1864], ["C", 0.1667, 0.8333, 0.1864], ["C", 0.0, 0.0, 0.1864], ["C", 0.1667, 0.3333, 0.1864], ["C", 0.3333, 0.6667, 0.1864], ["C", 0.3333, 0.1667, 0.1864], ["C", 0.5, 0.5, 0.1864], ["C", 0.6667, 0.8333, 0.1864], ["C", 0.5, 1.0, 0.1864], ["C", 0.6667, 0.3333, 0.1864], ["C", 0.8333, 0.6667, 0.1864], ["C", 0.8333, 0.1667, 0.1864], ["Si", 1.0, 0.5, 0.2295], ["Si", 0.1667, 0.8333, 0.2295], ["Si", 0.0, 0.0, 0.2295], ["Si", 0.1667, 0.3333, 0.2295], ["Si", 0.3333, 0.6667, 0.2295], ["Si", 0.3333, 0.1667, 0.2295], ["Si", 0.5, 0.5, 0.2295], ["Si", 0.6667, 0.8333, 0.2295], ["Si", 0.5, 1.0, 0.2295], ["Si", 0.6667, 0.3333, 0.2295], ["Si", 0.8333, 0.6667, 0.2295], ["Si", 0.8333, 0.1667, 0.2295], ["C", 0.1667, 0.6667, 0.2439], ["C", 0.3333, 0.0, 0.2439], ["C", 0.1667, 0.1667, 0.2439], ["C", 0.3333, 0.5, 0.2439], ["C", 0.5, 0.8333, 0.2439], ["C", 0.5, 0.3333, 0.2439], ["C", 0.6667, 0.6667, 0.2439], ["C", 0.8333, 0.0, 0.2439], ["C", 0.6667, 0.1667, 0.2439], ["C", 0.8333, 0.5, 0.2439], ["C", 0.0, 0.8333, 0.2439], ["C", 0.0, 0.3333, 0.2439], ["H", 0.1667, 0.6667, 0.2683], ["H", 0.3333, 0.0, 0.2683], ["H", 0.1667, 0.1667, 0.2683], ["H", 0.3333, 0.5, 0.2683], ["H", 0.5, 0.8333, 0.2683], ["H", 0.5, 0.3333, 0.2683], ["H", 0.6667, 0.6667, 0.2683], ["H", 0.8333, 0.0, 0.2683], ["H", 0.6667, 0.1667, 0.2683], ["H", 0.8333, 0.5, 0.2683], ["H", 0.0, 0.8333, 0.2683], ["H", 0.0, 0.3333, 0.2683], ["O", 0.0568, 0.0252, 0.8428], ["O", 0.9663, 0.4972, 0.9035], ["Hf", 0.9088, 0.9884, 0.7593], ["Hf", 0.6323, 0.0438, 0.7657], ["O", 0.1113, 0.0525, 0.7762], ["Hf", 0.5428, 0.5081, 0.8604], ["O", 0.3321, 0.1648, 0.9611], ["O", 0.4162, 0.4383, 0.9009], ["O", 0.4129, 0.6224, 0.8503], ["O", 0.1516, 0.785, 0.779], ["O", 0.8517, 0.8466, 0.7249], ["O", 0.3839, 0.6187, 0.782], ["O", 0.4146, 0.9343, 0.759], ["O", 0.675, 0.3304, 0.662], ["Sm", 0.1521, 0.5214, 0.6868], ["O", 0.8546, 0.1759, 0.961], ["O", 0.6598, 0.8231, 0.6656], ["O", 0.533, 0.0179, 0.6612], ["O", 0.361, 0.3109, 0.7188], ["O", 0.6864, 0.2491, 0.7571], ["Sm", 0.2285, 0.6807, 0.8807], ["Hf", 0.8462, 0.9853, 0.932], ["O", 0.9759, 0.1829, 0.9096], ["Hf", 0.0004, 0.6134, 0.8048], ["Hf", 0.5021, 0.3126, 0.9261], ["O", 0.5095, 0.1563, 0.9027], ["O", 0.6581, 0.4607, 0.8952], ["O", 0.6281, 0.1201, 0.8091], ["Hf", 0.5836, 0.8279, 0.8684], ["O", 0.8126, 0.5631, 0.7791], ["Hf", 0.9999, 0.3587, 0.9333], ["O", 0.2059, 0.8418, 0.909], ["O", 0.5075, 0.4861, 0.6628], ["O", 0.4999, 0.0128, 0.9651], ["O", 0.8357, 0.665, 0.6624], ["Hf", 0.2559, 0.5001, 0.8182], ["Hf", 0.8395, 0.1785, 0.8293], ["O", 0.1653, 0.3347, 0.6632], ["O", 0.6994, 0.7231, 0.8739], ["O", 0.6502, 0.6449, 0.8211], ["Sm", 0.9626, 0.6695, 0.9322], ["O", 0.268, 0.1612, 0.9044], ["Hf", 0.8622, 0.8283, 0.8397], ["Hf", 0.254, 0.9877, 0.7651], ["O", 0.6998, 0.0307, 0.7203], ["O", 0.0088, 0.983, 0.6638], ["Hf", 0.686, 0.6655, 0.7772], ["O", 0.572, 0.6177, 0.7347], ["Hf", 0.2737, 0.6945, 0.7528], ["Sm", 0.8121, 0.4403, 0.8664], ["O", 0.3418, 0.6807, 0.9637], ["O", 0.9294, 0.6758, 0.8426], ["Sm", 0.3634, 0.9167, 0.6943], ["Hf", 0.1655, 0.9967, 0.932], ["Hf", 0.3647, 0.549, 0.9345], ["O", 0.6907, 0.8571, 0.9623], ["Sm", 0.1764, 0.2744, 0.8825], ["O", 0.2001, 0.9857, 0.7211], ["Hf", 0.6636, 0.3526, 0.7922], ["O", 0.7605, 0.962, 0.8399], ["O", 0.8227, 0.6672, 0.9642], ["O", 0.1445, 0.8391, 0.9642], ["O", 0.1852, 0.4671, 0.9064], ["O", 0.8795, 0.8364, 0.7932], ["O", 0.1782, 0.8443, 0.6618], ["O", 0.6808, 0.8703, 0.7665], ["O", 0.872, 0.1517, 0.7804], ["O", 0.2141, 0.3361, 0.7841], ["O", 0.431, 0.7213, 0.9062], ["Hf", 0.7308, 0.2053, 0.6934], ["O", 0.8567, 0.3956, 0.8157], ["O", 0.6451, 0.3387, 0.9601], ["O", 0.682, 0.9592, 0.9041], ["O", 0.4361, 0.8985, 0.864], ["O", 0.9947, 0.5073, 0.9632], ["O", 0.0177, 0.0225, 0.9633], ["O", 0.3358, 0.1711, 0.662], ["O", 0.7431, 0.2121, 0.8636], ["O", 0.3311, 0.3565, 0.8403], ["O", 0.1558, 0.7026, 0.7177], ["O", 0.2173, 0.4781, 0.7326], ["O", 0.1482, 0.6008, 0.8349], ["Hf", 0.4997, 0.3194, 0.6859], ["Sm", 0.4725, 0.9465, 0.9215], ["O", 0.3309, 0.6868, 0.6617], ["O", 0.5979, 0.3635, 0.8381], ["O", 0.838, 0.1726, 0.6613], ["O", 0.3488, 0.1153, 0.8054], ["Hf", 0.3814, 0.4489, 0.7514], ["Hf", 0.0137, 0.3313, 0.7522], ["Hf", 0.1976, 0.1736, 0.8141], ["O", 0.0958, 0.5174, 0.7785], ["O", 0.9161, 0.3514, 0.7166], ["O", 0.4841, 0.4887, 0.9612], ["O", 0.96, 0.8895, 0.9141], ["Hf", 0.638, 0.8116, 0.7102], ["O", 0.4356, 0.7687, 0.7198], ["O", 0.5276, 0.1663, 0.7075], ["O", 0.9867, 0.5067, 0.6598], ["Sm", 0.1483, 0.1587, 0.6933], ["Sm", 0.5008, 0.1201, 0.8514], ["Sm", 0.9976, 0.7844, 0.6939], ["O", 0.0278, 0.1674, 0.7323], ["O", 0.172, 0.3721, 0.961], ["O", 0.0619, 0.2933, 0.8359], ["O", 0.5301, 0.4304, 0.7778]]}, "structure_after_r2scan": {"lattice_angstrom": [[9.228, 5.328, 0.0], [-9.228, 5.328, 0.0], [0.0, 0.0, 43.878]], "sites_fractional": [["Si", 0.9979, 0.5047, 0.6239], ["Si", 0.169, 0.8324, 0.6238], ["Si", 0.9961, 0.988, 0.6247], ["Si", 0.1659, 0.3268, 0.6245], ["Si", 0.3339, 0.6705, 0.6245], ["Si", 0.3335, 0.1629, 0.623], ["Si", 0.5005, 0.4976, 0.6258], ["Si", 0.6639, 0.8278, 0.627], ["Si", 0.5084, 0.0023, 0.6238], ["Si", 0.6707, 0.3312, 0.6235], ["Si", 0.8278, 0.6607, 0.6245], ["Si", 0.8363, 0.1645, 0.6236], ["C", 0.1674, 0.6668, 0.6093], ["C", 0.3373, 0.999, 0.6103], ["C", 0.1646, 0.1602, 0.6104], ["C", 0.3332, 0.4987, 0.6118], ["C", 0.5026, 0.8331, 0.6105], ["C", 0.5012, 0.3312, 0.6105], ["C", 0.6637, 0.6644, 0.6107], ["C", 0.8321, 0.9945, 0.6113], ["C", 0.6711, 0.1671, 0.6091], ["C", 0.8308, 0.4977, 0.6093], ["C", 0.999, 0.8265, 0.6098], ["C", 0.0022, 0.3348, 0.6108], ["Si", 0.1666, 0.6667, 0.5669], ["Si", 0.334, 0.9996, 0.5671], ["Si", 0.1659, 0.1652, 0.5672], ["Si", 0.3334, 0.5001, 0.5679], ["Si", 0.5008, 0.8332, 0.5675], ["Si", 0.5005, 0.3333, 0.5672], ["Si", 0.6658, 0.6665, 0.5676], ["Si", 0.8325, 0.9981, 0.5677], ["Si", 0.6674, 0.1669, 0.5667], ["Si", 0.8328, 0.4996, 0.5668], ["Si", 0.9996, 0.8317, 0.5672], ["Si", 0.0006, 0.3341, 0.5675], ["C", 0.1667, 0.5, 0.553], ["C", 0.3333, 0.8333, 0.553], ["C", 0.1667, 1.0, 0.553], ["C", 0.3333, 0.3333, 0.553], ["C", 0.5, 0.6667, 0.553], ["C", 0.5, 0.1667, 0.553], ["C", 0.6667, 0.5, 0.553], ["C", 0.8333, 0.8333, 0.553], ["C", 0.6667, 1.0, 0.553], ["C", 0.8333, 0.3333, 0.553], ["C", 0.0, 0.6667, 0.553], ["C", 0.0, 0.1667, 0.553], ["Si", 0.1667, 0.5, 0.5098], ["Si", 0.3333, 0.8333, 0.5098], ["Si", 0.1667, 1.0, 0.5098], ["Si", 0.3333, 0.3333, 0.5098], ["Si", 0.5, 0.6667, 0.5098], ["Si", 0.5, 0.1667, 0.5098], ["Si", 0.6667, 0.5, 0.5098], ["Si", 0.8333, 0.8333, 0.5098], ["Si", 0.6667, 1.0, 0.5098], ["Si", 0.8333, 0.3333, 0.5098], ["Si", 0.0, 0.6667, 0.5098], ["Si", 0.0, 0.1667, 0.5098], ["C", 0.1667, 0.6667, 0.4954], ["C", 0.3333, 0.0, 0.4954], ["C", 0.1667, 0.1667, 0.4954], ["C", 0.3333, 0.5, 0.4954], ["C", 0.5, 0.8333, 0.4954], ["C", 0.5, 0.3333, 0.4954], ["C", 0.6667, 0.6667, 0.4954], ["C", 0.8333, 0.0, 0.4954], ["C", 0.6667, 0.1667, 0.4954], ["C", 0.8333, 0.5, 0.4954], ["C", 0.0, 0.8333, 0.4954], ["C", 0.0, 0.3333, 0.4954], ["Si", 0.1667, 0.6667, 0.4524], ["Si", 0.3333, 0.0, 0.4524], ["Si", 0.1667, 0.1667, 0.4524], ["Si", 0.3333, 0.5, 0.4524], ["Si", 0.5, 0.8333, 0.4524], ["Si", 0.5, 0.3333, 0.4524], ["Si", 0.6667, 0.6667, 0.4524], ["Si", 0.8333, 0.0, 0.4524], ["Si", 0.6667, 0.1667, 0.4524], ["Si", 0.8333, 0.5, 0.4524], ["Si", 0.0, 0.8333, 0.4524], ["Si", 0.0, 0.3333, 0.4524], ["C", 1.0, 0.5, 0.4382], ["C", 0.1667, 0.8333, 0.4382], ["C", 0.0, 0.0, 0.4382], ["C", 0.1667, 0.3333, 0.4382], ["C", 0.3333, 0.6667, 0.4382], ["C", 0.3333, 0.1667, 0.4382], ["C", 0.5, 0.5, 0.4382], ["C", 0.6667, 0.8333, 0.4382], ["C", 0.5, 1.0, 0.4382], ["C", 0.6667, 0.3333, 0.4382], ["C", 0.8333, 0.6667, 0.4382], ["C", 0.8333, 0.1667, 0.4382], ["Si", 1.0, 0.5, 0.395], ["Si", 0.1667, 0.8333, 0.395], ["Si", 0.0, 0.0, 0.395], ["Si", 0.1667, 0.3333, 0.395], ["Si", 0.3333, 0.6667, 0.395], ["Si", 0.3333, 0.1667, 0.395], ["Si", 0.5, 0.5, 0.395], ["Si", 0.6667, 0.8333, 0.395], ["Si", 0.5, 1.0, 0.395], ["Si", 0.6667, 0.3333, 0.395], ["Si", 0.8333, 0.6667, 0.395], ["Si", 0.8333, 0.1667, 0.395], ["C", 0.1667, 0.6667, 0.3807], ["C", 0.3333, 0.0, 0.3807], ["C", 0.1667, 0.1667, 0.3807], ["C", 0.3333, 0.5, 0.3807], ["C", 0.5, 0.8333, 0.3807], ["C", 0.5, 0.3333, 0.3807], ["C", 0.6667, 0.6667, 0.3807], ["C", 0.8333, 0.0, 0.3807], ["C", 0.6667, 0.1667, 0.3807], ["C", 0.8333, 0.5, 0.3807], ["C", 0.0, 0.8333, 0.3807], ["C", 0.0, 0.3333, 0.3807], ["H", 0.1667, 0.6667, 0.3563], ["H", 0.3333, 0.0, 0.3563], ["H", 0.1667, 0.1667, 0.3563], ["H", 0.3333, 0.5, 0.3563], ["H", 0.5, 0.8333, 0.3563], ["H", 0.5, 0.3333, 0.3563], ["H", 0.6667, 0.6667, 0.3563], ["H", 0.8333, 0.0, 0.3563], ["H", 0.6667, 0.1667, 0.3563], ["H", 0.8333, 0.5, 0.3563], ["H", 0.0, 0.8333, 0.3563], ["H", 0.0, 0.3333, 0.3563], ["Si", 0.9976, 0.5015, 0.0011], ["Si", 0.1618, 0.8326, 0.0017], ["Si", 0.0032, 0.003, 0.0011], ["Si", 0.1678, 0.3388, 0.0004], ["Si", 0.3354, 0.6711, 0.9999], ["Si", 0.3326, 0.1662, 0.9991], ["Si", 0.4996, 0.4987, 0.0001], ["Si", 0.6664, 0.8376, 0.9995], ["Si", 0.498, 0.0043, 0.0019], ["Si", 0.6643, 0.3344, 0.9979], ["Si", 0.8289, 0.6695, 0.0007], ["Si", 0.8335, 0.1663, 0.9998], ["C", 0.1665, 0.6672, 0.0142], ["C", 0.3289, 0.0004, 0.0151], ["C", 0.1689, 0.1716, 0.0137], ["C", 0.3344, 0.503, 0.0142], ["C", 0.5003, 0.8367, 0.0144], ["C", 0.4988, 0.3321, 0.0137], ["C", 0.6623, 0.6683, 0.0142], ["C", 0.8347, 0.0015, 0.0143], ["C", 0.6691, 0.1707, 0.0138], ["C", 0.8305, 0.5011, 0.0138], ["C", 0.9973, 0.8346, 0.0155], ["C", 0.9993, 0.3345, 0.0142], ["Si", 0.1669, 0.6667, 0.0574], ["Si", 0.3322, 0.0003, 0.0576], ["Si", 0.1676, 0.1678, 0.0572], ["Si", 0.3337, 0.5006, 0.0573], ["Si", 0.5001, 0.8335, 0.0573], ["Si", 0.4998, 0.3326, 0.057], ["Si", 0.6655, 0.667, 0.0572], ["Si", 0.8333, 1.0, 0.0573], ["Si", 0.6678, 0.1681, 0.0571], ["Si", 0.8322, 0.4996, 0.057], ["Si", 0.9993, 0.8335, 0.0578], ["Si", 0.9996, 0.3332, 0.0574], ["C", 0.1667, 0.5, 0.0716], ["C", 0.3333, 0.8333, 0.0716], ["C", 0.1667, 1.0, 0.0716], ["C", 0.3333, 0.3333, 0.0716], ["C", 0.5, 0.6667, 0.0716], ["C", 0.5, 0.1667, 0.0716], ["C", 0.6667, 0.5, 0.0716], ["C", 0.8333, 0.8333, 0.0716], ["C", 0.6667, 1.0, 0.0716], ["C", 0.8333, 0.3333, 0.0716], ["C", 0.0, 0.6667, 0.0716], ["C", 0.0, 0.1667, 0.0716], ["Si", 0.1667, 0.5, 0.1148], ["Si", 0.3333, 0.8333, 0.1148], ["Si", 0.1667, 1.0, 0.1148], ["Si", 0.3333, 0.3333, 0.1148], ["Si", 0.5, 0.6667, 0.1148], ["Si", 0.5, 0.1667, 0.1148], ["Si", 0.6667, 0.5, 0.1148], ["Si", 0.8333, 0.8333, 0.1148], ["Si", 0.6667, 1.0, 0.1148], ["Si", 0.8333, 0.3333, 0.1148], ["Si", 0.0, 0.6667, 0.1148], ["Si", 0.0, 0.1667, 0.1148], ["C", 0.1667, 0.6667, 0.1291], ["C", 0.3333, 0.0, 0.1291], ["C", 0.1667, 0.1667, 0.1291], ["C", 0.3333, 0.5, 0.1291], ["C", 0.5, 0.8333, 0.1291], ["C", 0.5, 0.3333, 0.1291], ["C", 0.6667, 0.6667, 0.1291], ["C", 0.8333, 0.0, 0.1291], ["C", 0.6667, 0.1667, 0.1291], ["C", 0.8333, 0.5, 0.1291], ["C", 0.0, 0.8333, 0.1291], ["C", 0.0, 0.3333, 0.1291], ["Si", 0.1667, 0.6667, 0.1722], ["Si", 0.3333, 0.0, 0.1722], ["Si", 0.1667, 0.1667, 0.1722], ["Si", 0.3333, 0.5, 0.1722], ["Si", 0.5, 0.8333, 0.1722], ["Si", 0.5, 0.3333, 0.1722], ["Si", 0.6667, 0.6667, 0.1722], ["Si", 0.8333, 0.0, 0.1722], ["Si", 0.6667, 0.1667, 0.1722], ["Si", 0.8333, 0.5, 0.1722], ["Si", 0.0, 0.8333, 0.1722], ["Si", 0.0, 0.3333, 0.1722], ["C", 1.0, 0.5, 0.1864], ["C", 0.1667, 0.8333, 0.1864], ["C", 0.0, 0.0, 0.1864], ["C", 0.1667, 0.3333, 0.1864], ["C", 0.3333, 0.6667, 0.1864], ["C", 0.3333, 0.1667, 0.1864], ["C", 0.5, 0.5, 0.1864], ["C", 0.6667, 0.8333, 0.1864], ["C", 0.5, 1.0, 0.1864], ["C", 0.6667, 0.3333, 0.1864], ["C", 0.8333, 0.6667, 0.1864], ["C", 0.8333, 0.1667, 0.1864], ["Si", 1.0, 0.5, 0.2295], ["Si", 0.1667, 0.8333, 0.2295], ["Si", 0.0, 0.0, 0.2295], ["Si", 0.1667, 0.3333, 0.2295], ["Si", 0.3333, 0.6667, 0.2295], ["Si", 0.3333, 0.1667, 0.2295], ["Si", 0.5, 0.5, 0.2295], ["Si", 0.6667, 0.8333, 0.2295], ["Si", 0.5, 1.0, 0.2295], ["Si", 0.6667, 0.3333, 0.2295], ["Si", 0.8333, 0.6667, 0.2295], ["Si", 0.8333, 0.1667, 0.2295], ["C", 0.1667, 0.6667, 0.2439], ["C", 0.3333, 0.0, 0.2439], ["C", 0.1667, 0.1667, 0.2439], ["C", 0.3333, 0.5, 0.2439], ["C", 0.5, 0.8333, 0.2439], ["C", 0.5, 0.3333, 0.2439], ["C", 0.6667, 0.6667, 0.2439], ["C", 0.8333, 0.0, 0.2439], ["C", 0.6667, 0.1667, 0.2439], ["C", 0.8333, 0.5, 0.2439], ["C", 0.0, 0.8333, 0.2439], ["C", 0.0, 0.3333, 0.2439], ["H", 0.1667, 0.6667, 0.2683], ["H", 0.3333, 0.0, 0.2683], ["H", 0.1667, 0.1667, 0.2683], ["H", 0.3333, 0.5, 0.2683], ["H", 0.5, 0.8333, 0.2683], ["H", 0.5, 0.3333, 0.2683], ["H", 0.6667, 0.6667, 0.2683], ["H", 0.8333, 0.0, 0.2683], ["H", 0.6667, 0.1667, 0.2683], ["H", 0.8333, 0.5, 0.2683], ["H", 0.0, 0.8333, 0.2683], ["H", 0.0, 0.3333, 0.2683], ["O", 0.0439, 0.9835, 0.8418], ["O", 0.963, 0.4689, 0.9043], ["Hf", 0.8996, 0.9515, 0.7587], ["Hf", 0.6248, 0.0038, 0.7644], ["O", 0.1009, 0.0166, 0.7755], ["Hf", 0.5342, 0.4721, 0.8598], ["O", 0.3277, 0.1577, 0.9606], ["O", 0.4086, 0.4029, 0.9027], ["O", 0.4052, 0.5825, 0.8502], ["O", 0.1457, 0.7479, 0.7804], ["O", 0.8423, 0.8167, 0.7232], ["O", 0.3721, 0.5833, 0.7826], ["O", 0.4062, 0.9015, 0.7565], ["O", 0.6702, 0.3211, 0.662], ["Sm", 0.1526, 0.4946, 0.6862], ["O", 0.8505, 0.1657, 0.9619], ["O", 0.6509, 0.8124, 0.6649], ["O", 0.5321, 0.018, 0.6609], ["O", 0.3477, 0.2865, 0.7182], ["O", 0.7266, 0.2251, 0.757], ["Sm", 0.2203, 0.6491, 0.881], ["Hf", 0.8481, 0.9691, 0.9329], ["O", 0.965, 0.1621, 0.911], ["Hf", 0.9903, 0.5745, 0.8044], ["Hf", 0.5026, 0.2815, 0.9265], ["O", 0.5223, 0.1282, 0.9057], ["O", 0.6512, 0.4298, 0.8946], ["O", 0.6088, 0.0872, 0.8065], ["Hf", 0.5795, 0.7942, 0.868], ["O", 0.8036, 0.5208, 0.7787], ["Hf", 0.9983, 0.3419, 0.9351], ["O", 0.1948, 0.8144, 0.9092], ["O", 0.5007, 0.4802, 0.6631], ["O", 0.4913, 0.0189, 0.966], ["O", 0.8144, 0.6498, 0.6611], ["Hf", 0.2476, 0.4608, 0.8185], ["Hf", 0.828, 0.1382, 0.8281], ["O", 0.1616, 0.3114, 0.6621], ["O", 0.6934, 0.6862, 0.8725], ["O", 0.638, 0.6029, 0.8199], ["Sm", 0.9474, 0.6478, 0.9307], ["O", 0.279, 0.1229, 0.9006], ["Hf", 0.8522, 0.7895, 0.8382], ["Hf", 0.244, 0.9495, 0.7654], ["O", 0.6643, 0.9917, 0.7174], ["O", 0.9933, 0.9648, 0.6616], ["Hf", 0.6773, 0.6197, 0.7762], ["O", 0.5662, 0.5784, 0.7343], ["Hf", 0.2594, 0.6535, 0.7532], ["Sm", 0.8057, 0.3987, 0.8664], ["O", 0.3467, 0.6734, 0.9623], ["O", 0.9228, 0.6401, 0.8421], ["Sm", 0.3636, 0.8909, 0.6954], ["Hf", 0.1682, 0.9756, 0.9321], ["Hf", 0.3621, 0.5215, 0.9352], ["O", 0.6749, 0.8572, 0.9621], ["Sm", 0.1678, 0.2376, 0.8833], ["O", 0.193, 0.9538, 0.7219], ["Hf", 0.6539, 0.3076, 0.7917], ["O", 0.7477, 0.9205, 0.8374], ["O", 0.8204, 0.6742, 0.9642], ["O", 0.1437, 0.8264, 0.9645], ["O", 0.1812, 0.4384, 0.9072], ["O", 0.8685, 0.7942, 0.7919], ["O", 0.179, 0.8426, 0.6614], ["O", 0.6699, 0.8357, 0.7638], ["O", 0.8572, 0.1034, 0.7815], ["O", 0.2142, 0.3012, 0.7854], ["O", 0.4346, 0.6854, 0.9056], ["Hf", 0.7135, 0.1809, 0.6918], ["O", 0.8466, 0.3531, 0.8152], ["O", 0.6511, 0.3345, 0.9604], ["O", 0.6877, 0.9259, 0.9024], ["O", 0.4294, 0.8588, 0.8635], ["O", 0.9931, 0.4961, 0.9633], ["O", 0.0176, 0.0105, 0.9635], ["O", 0.3366, 0.165, 0.6615], ["O", 0.7247, 0.1628, 0.8621], ["O", 0.3239, 0.3166, 0.8405], ["O", 0.1485, 0.6714, 0.7187], ["O", 0.1963, 0.4372, 0.734], ["O", 0.1355, 0.5573, 0.8343], ["Hf", 0.4955, 0.313, 0.6861], ["Sm", 0.4844, 0.9071, 0.9269], ["O", 0.3288, 0.6853, 0.6615], ["O", 0.592, 0.331, 0.8368], ["O", 0.8352, 0.1649, 0.6606], ["O", 0.3366, 0.0774, 0.8049], ["Hf", 0.3672, 0.4152, 0.7517], ["Hf", 0.9686, 0.2922, 0.7506], ["Hf", 0.1869, 0.1355, 0.8137], ["O", 0.0757, 0.4759, 0.7775], ["O", 0.9084, 0.3324, 0.712], ["O", 0.4896, 0.4839, 0.9624], ["O", 0.9647, 0.8815, 0.9136], ["Hf", 0.6272, 0.7756, 0.7091], ["O", 0.4196, 0.7148, 0.72], ["O", 0.528, 0.1664, 0.7097], ["O", 0.9946, 0.5261, 0.6607], ["Sm", 0.1323, 0.1253, 0.6938], ["Sm", 0.4768, 0.0812, 0.8538], ["Sm", 0.9881, 0.7353, 0.6926], ["O", 0.9979, 0.1343, 0.7325], ["O", 0.1715, 0.36, 0.9621], ["O", 0.0487, 0.2515, 0.8358], ["O", 0.5225, 0.3866, 0.776]]}, "definitions": "The barrier for holes is the channel's valence edge less the insulator's, and that for electrons is the insulator's conduction edge less the channel's. By our own rule, the glass's valence edge passes over one filled level for every 20 anions, which in oxides usually puts it 0.2 to 0.7 eV under the highest, and with nitrogen can put it further. Its conduction edge passes over up to as many empty levels that are spread over fewer than ten atoms.", "run_times": ["r²SCAN and HSE06 on the channel's crystal in our DFT code (8 atoms): 8 s on 16 vCPUs (Intel Xeon).", "melt, quench and vibrations of the glass with PET-MAD, 6 runs (97 atoms): 1,700 to 1,896 s each on 4 vCPUs (AMD EPYC).", "r²SCAN relaxation of the glass in our DFT code, 6 runs (97 atoms): 146 to 876 s each on 16 vCPUs (AMD EPYC, Intel Xeon).", "levels of the glass in our DFT code, once with HSE06 and twice with dielectric-dependent PBE0, 6 runs (97 atoms): 410 to 712 s each on 16 vCPUs (AMD EPYC, Intel Xeon).", "melt and quench of the insulator on the channel with PET-MAD, 10 runs (274 atoms): 766 to 1,724 s each on 16 vCPUs (AMD EPYC, Intel Xeon).", "r²SCAN relaxation of the stack in our DFT code, 10 runs (370 atoms): 280 to 985 s each on 16 vCPUs (Intel Xeon)."]}